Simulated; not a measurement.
{"formula": "Hf2(CN2)N2", "space_group": "P-3m1", "property": "point defect", "of": {"defect": "Si on N's site", "site": ["N", "2c", 0, 0, 0.1524]}, "method": {"name": "HSE06 supercell at one k-point, with the atoms held where r²SCAN left them after a search in PBEsol, and corrected for its size", "program": "VASP 6.6.1, with our DFT code for the band gap and the permittivities, and pydefect 0.10.1 for the correction", "known_error": "Only two deep acceptors' levels were checked, which were 0.06 and 0.13 eV deeper than measured."}, "notes": ["The remaining notes are on the crystal's structure and ground state.", "The gap in r²SCAN is typically 20 to 30% too narrow, by our tests."], "caution": "Some of these results are doubtful; see the notes after them.", "values": {"host_band_gap_eV": 3.54, "stable_charges": [3, 1, 0, -1], "further_charges_may_be_stable": true, "transition_levels": [{"charges": "+3/+1", "above_valence_band_eV": 1.22, "below_conduction_band_eV": 2.32}, {"charges": "+1/0", "above_valence_band_eV": 2.11, "below_conduction_band_eV": 1.43}, {"charges": "0/-1", "above_valence_band_eV": 2.25, "below_conduction_band_eV": 1.29}]}, "structure": {"cell": {"a": 3.515, "c": 8.04}, "sites": [["Hf", "2d", "1/3", "2/3", 0.3358], ["C", "1a", 0, 0, 0], ["N", "2c", 0, 0, 0.1524], ["N", "2d", "1/3", "2/3", 0.6057]], "relaxed_in": "r²SCAN", "starting_structure": "a calculated one, made by putting other elements into a structure from the Materials Project or the Crystallography Open Database and relaxing it with the learned potential PET-OMat"}, "ground_state": {"method": "r²SCAN", "program": "our DFT code", "energy_above_hull_meV_per_atom": 0, "magnetic_order": "none"}, "notes_on_the_results": {"notes": ["Charges from +3 to −1 were calculated, in a supercell of 63 atoms whose images lie 10.1 Å apart. There, at one mean-value k-point, away from Γ, VASP relaxed 14 defect structures with PBEsol, and then, with r²SCAN, the best at each charge that the defect held. A relaxation stops, often at its first step in the second functional, once it is predicted to gain under 4 meV more in the first or 8 meV in the second, and that gain is counted. One that runs out of steps may have up to 50 meV left. The size correction (after Kumagai and Oba) uses a static permittivity of 16.9 to 18.3 by axis. Of two sites it is on the one that is lowest at a charge of −1, by 2.11 eV in PBEsol. Its other charges were started only there, and on another site its levels may differ.", "VASP then ran HSE06 on five of the defect's structures and on the perfect cell, with the atoms held. Those are the states that were stable in r²SCAN or might become so, and the hybrid hasn't tested any other charge. The valence-band top is the perfect cell's highest level, moved by r²SCAN's step from its k-point to the true top, and the gap of 3.5 eV is HSE06's by our DFT code. These values leave out spin–orbit coupling, which hardly changes the ground state's gap.", "As the Fermi level rises through the gap, the defect's charge goes from +3 to +1, then 0, then −1. (+3/+1) lies 1.22 eV above the valence-band top and 2.32 eV below the conduction-band bottom. It takes more than one electron at once (negative U), and there the charge +2 lies 0.47 eV higher. (+1/0) lies 2.11 eV above the valence-band top and 1.43 eV below the conduction-band bottom. (0/−1) lies 2.25 eV above the valence-band top and 1.29 eV below the conduction-band bottom.", "Counting from the valence-band top, the study from r²SCAN's energies, in the same gap, has (+3/+1) at 1.11 eV; (+1/0) at 2.05 eV; (0/−1) at 2.19 eV.", "At a charge of −1, it has 1 C at 1.63 Å, where N had 1 C at 1.23 Å. At a charge of 0, with one unpaired electron and 60% of the atoms' spin on one N and one C, it has 1 C at 1.78 Å, 1 N at 1.86 Å and 2 Hf at 2.60 Å, where N had 1 C at 1.23 Å and 2 Hf at 2.51 Å, and lies 0.5 Å off the site, and one C atom has moved 1.0 Å away from the defect's site. At a charge of +1, it has 1 C at 1.73 Å, 1 N at 1.81 Å and 2 Hf at 2.57 Å, where N had 1 C at 1.23 Å and 2 Hf at 2.51 Å, and lies 0.4 Å off the site, and one N atom has moved 0.9 Å towards the defect's site. At a charge of +3, it has 2 N at 1.76 Å and 1 C at 1.80 Å, where N had 1 C at 1.23 Å, and lies 0.3 Å off the site, and 2 N atoms have moved 1.0 Å towards the defect's site.", "At a charge of +3, HSE06 leaves a force of 1.0 eV/Å, net of any in the perfect cell, on an atom, so that state might gain up to some tenths of an eV by relaxing.", "No charge more positive than +3 was calculated, though it may reach one, so a level may be missing. Only the nearest neighbours are listed, so longer bonds may be left out.", "The charge 0 is stable by only 0.07 eV, which is within this method's error, so it may not be stable at all. HSE06 often makes so wide a gap too narrow, by a few tenths of an eV or, in the widest, by over 2 eV, so levels may lie further from one edge or both than is given, and one just inside the true gap may be missed."]}, "run_times": {"this_property": ["Our DFT code, r²SCAN single point (7 atoms, 144 k-points): 6 s on 4 vCPUs (AMD EPYC).", "Our DFT code, HSE06 single point with band energies (7 atoms, 144 k-points, bands at 1 k-point): 23 s on 16 vCPUs (AMD EPYC).", "Our DFT code, r²SCAN single point with band energies (7 atoms, 243 k-points, bands at 4 k-points): 6 s on 4 vCPUs (AMD EPYC).", "Our DFT code, r²SCAN DFPT Γ-point phonons, permittivity and Born charges with their ground state (7 atoms, 144 k-points, further k-points of its own for the field's response): 16 s on 16 vCPUs (AMD EPYC).", "pydefect, finite-size charge corrections, 19 runs: 2 to 3 s each on 4 vCPUs, summing to 47 s.", "Its runs, timed or not, include those on the perfect crystal, and the semilocal search for the defect's structures."]}}